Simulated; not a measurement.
{"formula": "ErFe3(BO3)4", "space_group": "R32", "property": "altermagnetism and spin splitting", "method": {"name": "r²SCAN+U (U = 2.5 eV on Fe)", "program": "our DFT code", "known_error": "Its classing of a given order agreed with a second analysis for all 137 antiferromagnets in our tests, so it is as sure as the calculated order and structure."}, "notes": ["The class leaves out the moments of the 4f electrons that are held in the core, and so holds only while those have no order of their own.", "The remaining notes are on the crystal's structure and ground state.", "Er is calculated as trivalent, with its 4f electrons held in the core, so their moment and levels are left out. Its PAW file is pslibrary's, regenerated with an added f projector that was set by agreement with VASP.", "In our tests on oxides, the gap in r²SCAN with a U missed measured ones by 0.5 eV on average, and was about as often too wide as too narrow.", "r²SCAN+U can choose the wrong magnetic order, or give one to a crystal that really has none."], "structure": {"cell": {"a": 9.535, "c": 7.555}, "sites": [["Er", "3a", 0, 0, 0], ["Fe", "9d", 0.4525, 0, 0], ["B", "3b", 0, 0, 0.5], ["B", "9e", 0.5492, 0, 0.5], ["O", "9e", 0.1439, 0, 0.5], ["O", "9e", 0.4058, 0, 0.5], ["O", "18f", 0.0223, 0.8144, 0.1794]], "relaxed_in": "r²SCAN+U (U = 2.5 eV on Fe)", "starting_structure": "a measured one from the Crystallography Open Database"}, "values": {"is_altermagnet_without_4f_moments": false, "largest_spin_moment_within_a_sphere_without_4f_moments_μB": 4.04}, "ground_state": {"method": "r²SCAN+U", "program": "our DFT code", "energy_above_hull_meV_per_atom": 23, "magnetic_order_without_4f_moments": "antiferromagnetic"}, "notes_on_the_results": {"notes": ["In the calculated order, spins are opposed in all of the Fe–Fe pairs at 3.20 Å and in all at 4.34 Å. The real crystal's pattern can be another.", "It isn't an altermagnet, since a translation takes one spin's atoms to the other's, which makes the two spins' bands the same at every k-point. None of the orders that were searched is one."]}}